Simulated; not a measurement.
{"formula": "Ag3SbS3", "space_group": "R3c", "property": "orbital make-up of the electronic states", "method": {"name": "r²SCAN+rVV10, with Löwdin's projections of the states", "program": "our DFT code", "known_error": "In our tests on 61 crystals, our DFT code and VASP agreed within 0.05 eV on a centre and 1 point on a share nine times in ten, but another choice of orbitals often changes a share by 10 to 60% of itself, and typically moves a centre by 0.1 eV, or by 0.3 for an early metal's d and 0.7 for a metal's p."}, "notes": ["Our DFT code projects the states on free atoms' orbitals, made orthogonal by Löwdin's method, and our own script averages over energy, so counts and shares are approximate.", "A shell's centre is the mean energy of the middle 80% of its filled states, over all its element's atoms, and its marks are the means around their 10% and 90% points. Its count includes its share of the bonds, so a formally empty shell has one too.", "Energies are from the valence-band top, and states are counted down to −12 eV, or −17 for Sb 5s, Sb 5p and S 3p. A shell may have gaps between its marks, so its centre is a mean and needn't be a level. Weight in a distant band can pull a mark far out, and the centre too.", "The shares of the highest filled and the lowest empty state are means over any states that are degenerate with them. Those within 0.3 eV can differ, since a flatter band nearby can outweigh that state.", "The rest of the states lies in shells that aren't named, such as most elements' outer s, or in no orbital, as between the atoms. Most metals' empty p shells aren't projected on, so their neighbours' counts and shares take in part of that weight.", "These states are calculated without spin–orbit coupling, which would split Sb 5p.", "The remaining notes are on the crystal's structure and ground state.", "A real form can lie above another if it is made at high pressure or temperature. DFT can also misrank two forms, as r²SCAN puts rutile above anatase, and hcp Co above bcc.", "r²SCAN+rVV10 puts Cu's and Ag's filled d levels too high, so such a compound's gap is typically 0.6 to 1.1 eV too narrow, and can close."], "caution": "The crystal's structure or ground state is in some doubt; see the notes after the results.", "structure": {"cell": {"a": 10.848, "c": 9.029}, "sites": [["Ag", "18b", 0.0858, 0.3784, 0], ["Sb", "6a", 0, 0, 0.5259], ["S", "18b", 0.1004, 0.2253, 0.6674]], "relaxed_in": "r²SCAN+rVV10", "starting_structure": "a calculated one from the Materials Project"}, "values": {"filled_shells": {"Ag 4d": {"electrons_per_atom": 9.8, "centre_eV": -4.1, "lower_mark_eV": -5.5, "upper_mark_eV": -2.6}, "Sb 5s": {"electrons_per_atom": 1.8, "centre_eV": -9.24, "lower_mark_eV": -14.7, "upper_mark_eV": -2.6}, "Sb 5p": {"electrons_per_atom": 2.6, "centre_eV": null, "lower_mark_eV": null, "upper_mark_eV": -1.8}, "S 3p": {"electrons_per_atom": 4.8, "centre_eV": -3.76, "lower_mark_eV": -6.4, "upper_mark_eV": -1.3}}, "shares_within_0.3_eV_of_the_valence_band_top_percent": {"S 3p": 61, "Ag 4d": 24, "Sb 5p": 3, "Sb 5s": 2, "the rest": 9}, "shares_within_0.3_eV_of_the_conduction_band_bottom_percent": {"Sb 5p": 38, "S 3p": 21, "Ag 4d": 4, "Sb 5s": 1, "the rest": 37}, "shares_of_the_highest_filled_state_percent": {"S 3p": 63, "Ag 4d": 24, "Sb 5p": 3, "Sb 5s": 2, "the rest": 8}, "shares_of_the_lowest_empty_state_percent": {"Sb 5p": 39, "S 3p": 19, "Ag 4d": 4, "Sb 5s": 1, "the rest": 36}}, "ground_state": {"method": "r²SCAN+rVV10", "program": "our DFT code", "energy_above_hull_meV_per_atom": 15, "magnetic_order": "none"}, "notes_on_the_results": {"notes": ["Part of Sb 5p lies far down, among the s bands, which pull its lower mark down to −11.9 eV, and can pull its centre too, which comes out at −4.86 eV, so neither is given as a value.", "The remaining notes are on the crystal's structure and ground state.", "The crystal's relaxation moved far from the starting structure.", "The crystal lies 15 meV per atom above another structure of this formula, a measured one (COD 9009268) in space group P2_1/c."]}, "run_times": {"this_property": ["Our DFT code, r²SCAN+rVV10 single point with density of states (14 atoms, 5×5×5 k-mesh, 9×9×9 k-mesh for the density of states): 34 s on 16 vCPUs (AMD EPYC)."]}}